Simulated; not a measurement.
{"molecule": "IrO2F2", "what": "How difluorodioxoiridium ionises, takes up an electron and breaks into ions, in the gas", "formula": "F2IrO2", "about": "Each species is calculated as one molecule in vacuum, in its lowest form found. Molecules are chosen to fill series, and some have never been made.", "series": ["The ions of MO2F2, in the gas", "The ions of IrO2X2, in the gas", "The ions of IrOₙF2, in the gas", "The ions of IrO2Fₙ, in the gas", "Ions by the loss of O from MO2F2, in the gas", "Ions by the loss of O from IrO2X2, in the gas", "Ions by the loss of O from IrO2Fₙ, in the gas", "Ions by the loss of F from MO2F2, in the gas", "Ions by the loss of X from IrO2X2, in the gas", "Ions by the loss of F from IrOₙF2, in the gas"], "method": {"program": "PySCF 2.15.1, with density fitting. Our own code converges most of its orbitals, by direct minimisation, moves the atoms, and does some of its sums in a faster order.", "structures": "Relaxed in ωB97X-D3(BJ) and def2-TZVP (def2-SVP on C and H past 12 atoms), with core potentials beyond Kr, and with diffuse s and p functions for an anion. Differences of its forces gave the harmonic vibrations. Hirshfeld's charges and spins rest on spherical, spin-restricted Hartree–Fock atoms in their ground configurations, with fractional fillings.", "search": "A neutral's shapes, conformers and spins were searched with the learned potential OrbMol-v2, and then with DFT. Each ion was relaxed in its likely spins, first in def2-SVP, from the neutral's structure, from forms that the potential proposed and, with up to 8 atoms, from stretched and bent ones. It's the lowest form that any start reached, even if its bonds changed. Other isomers weren't searched for, and may lie lower.", "energies": "Differences of single points on those structures, with all electrons and scalar relativity (X2C), in x2c-TZVPPall with diffuse s, p and d functions (on H, x2c-TZVPall with a diffuse s). Each electronic state is the lowest found in ωB97X-D3(BJ), and the other methods start from it. Open shells are unrestricted, and so is a singlet where that was found to lower it. The main method is ωB97M-V, whose VV10 term is added after convergence, and B2GP-PLYP is a double hybrid. Each species has the spin that is lowest in ωB97M-V, unless all three other functionals put another lower. PBE0, and r²SCAN more so, tend to spread a hole or an extra electron too widely, which makes such ions too stable. An anion counts only if it holds its electron, in ωB97M-V and at its own structure, since the energy of one that doesn't depends on the basis.", "CCSD(T)": "On BHandHLYP's determinant of the same state, in x2c-QZVPPall with diffuse s to f functions (on H, x2c-TZVPPall with diffuse s and p). The empty orbitals are cut to the natural ones with fillings over about 10⁻⁴, and MP2 adds the rest. The valence is correlated, with the outer core of groups 1 to 12 and the filled d shell of groups 13 and 14. It isn't extrapolated to a complete basis.", "shared_terms": "Every method's value includes the same spin–orbit shift, from two-component X2C with Boettger's screening, in a split-valence basis, with 30% exact and 70% non-collinear Slater exchange, whose spin part is scaled where a transition metal's spin would otherwise change. In tests that scaling itself lowered a state by up to 0.14 eV (2% of an ionisation energy), and which states had it isn't recorded. The shift can also miss much of a degenerate level's lowering, which matters most in small radicals of heavy metals. Adiabatic values and thresholds are for 0 K, with the same unscaled zero-point energies. Vertical ones have none. An affinity is positive where the anion lies below the neutral."}, "checks_against_measurements": ["On 24 measured vertical ionisation energies of transition metals' compounds (d⁰ and d¹⁰ halides and oxides, metallocenes and two carbonyls), ωB97M-V is off by a mean of 0.22 eV (2.3%), which passes the limit of 5% that was set beforehand, as do its trends. It had no case like this one, so this counts as unchecked.", "On 23 measured adiabatic ionisation energies of transition metals' compounds (small oxides, carbonyls, Cp compounds and three monofluorides), ωB97M-V is off by a mean of 0.22 eV (2.9%), which passes the limit of 5% that was set beforehand, as do its trends. It had no case like this one, so this counts as unchecked.", "On 36 measured adiabatic electron affinities of transition metals' compounds (mostly oxides and carbonyls, with only two halides), ωB97M-V is off by a mean of 0.20 eV (9.8%), which passes the limit of 12% that was set beforehand, as do its trends. It had no case like this one, so this counts as unchecked.", "On 14 measured vertical detachment energies (two thirds of them of metal halides' closed-shell anions), ωB97M-V is off by a mean of 0.13 eV (2.7%), but that is too few to judge. It gave no value for 1 more. Its mean signed error is -2.0%, and its largest is 0.22 eV. Its differences between related molecules are 17% off, and 5 of the 5 that are clearly not zero have the right sign. The other methods' mean errors are PBE0-D3(BJ) 11.1% on 14, r²SCAN-D4 15.0% on 14, B2GP-PLYP-D3(BJ) 5.4% on 14, CCSD(T) 1.2% on 14.", "On 16 measured thresholds of dissociative ionisation (of halomethanes, three hydrides and three carbonyls), ωB97M-V is off by a mean of 0.25 eV (2.1%), which passes the limit of 3% that was set beforehand, as do its trends. It had no case like this one, so this counts as unchecked.", "Vertical affinities and the other thresholds have no check of their own."], "check_of_the_search": "120 of these molecules, of up to 25 atoms, were drawn at random and calculated again from other starts, with twice the search. Of 63 main-group ones, 59 kept their ionisation energies and adiabatic affinity within 0.05 eV (about 0.5% of an ionisation energy), and in 1 a value changed by over 0.2 eV or only one search found the ion. Of 57 with a transition metal, 54 kept their ionisation energies and adiabatic affinity within 0.05 eV (about 0.5% of an ionisation energy), and in none a value changed by over 0.2 eV or only one search found the ion.", "check_in_a_second_code": "Psi4 1.11 repeated ωB97M-V's single points for 56 small molecules drawn at random, from its own first guess and with no search for the electronic state. Of 99 adiabatic ionisation energies and affinities, 88 agree within 0.02 eV (about 0.2% of an ionisation energy, or 1% of an affinity), and 9 differ by over 0.1 eV. In 8 of those Psi4's total energies are the higher, as they would be if it stopped in a higher state. The median difference is 0.3 meV. ", "doubts": ["Some of these results are doubtful; see the notes after them."], "ionisation": {"vertical_ionisation_energy": {"eV": {"ωB97M-V": 11.2, "PBE0-D3(BJ)": 11.07, "r²SCAN-D4": 10.68, "B2GP-PLYP-D3(BJ)": 10.09, "CCSD(T)": 10.58}, "agreement": "They agree on its sign, and span 1.11 eV (10% of ωB97M-V's).", "of_which_eV": {"spin–orbit": -0.01}}, "adiabatic_ionisation_energy": {"eV": {"ωB97M-V": 10.9, "PBE0-D3(BJ)": 10.8, "r²SCAN-D4": 10.56, "B2GP-PLYP-D3(BJ)": 10.12, "CCSD(T)": 10.55}, "agreement": "They agree on its sign, and span 0.78 eV (7% of ωB97M-V's).", "of_which_eV": {"zero-point": 0.05, "spin–orbit": 0.0}}, "the_ion's_relaxation_from_the_neutral's_structure_in_ωB97M-V_eV": -0.36, "the_orbital_that_is_emptied_in_ωB97M-V": {"percent_on": {"O 2p": 53, "Ir 5d": 40, "F 2p": 6}, "rms_radius_Å": 1.5, "without_that_electron_it_is_a": "singlet"}}, "attachment": {"vertical_electron_affinity": {"eV": {"ωB97M-V": 2.94, "PBE0-D3(BJ)": 2.74, "r²SCAN-D4": 2.43, "B2GP-PLYP-D3(BJ)": 2.82, "CCSD(T)": 2.72}, "agreement": "They agree on its sign, and span 0.51 eV (17% of ωB97M-V's).", "of_which_eV": {"spin–orbit": 0.07}}, "adiabatic_electron_affinity": {"eV": {"ωB97M-V": 4.4, "PBE0-D3(BJ)": 4.23, "r²SCAN-D4": 4.07, "B2GP-PLYP-D3(BJ)": 4.89, "CCSD(T)": 4.76}, "agreement": "They agree on its sign, and span 0.82 eV (19% of ωB97M-V's).", "of_which_eV": {"zero-point": 0.0, "spin–orbit": -0.15}}, "anion's_vertical_detachment_energy": {"eV": {"ωB97M-V": 5.31, "PBE0-D3(BJ)": 5.0, "r²SCAN-D4": 4.56, "B2GP-PLYP-D3(BJ)": 6.53, "CCSD(T)": 5.47}, "agreement": "They agree on its sign, and span 1.97 eV (37% of ωB97M-V's).", "of_which_eV": {"spin–orbit": -0.07}}, "the_ion's_relaxation_from_the_neutral's_structure_in_ωB97M-V_eV": -1.68, "the_extra_electron's_orbital_in_the_relaxed_anion_in_ωB97M-V": {"percent_on": {"Ir 5d": 67, "F 2p": 32}, "rms_radius_Å": 1.4, "without_that_electron_it_is_a": "doublet"}}, "breaking": {"a_threshold_is": "The least energy that an electron has to bring, for two parts at rest in their lowest forms. An ion can appear later than that, since no barrier or rate of breaking is calculated, and attachment happens only at the molecule's resonances, which aren't calculated either. A negative threshold means that the step gives out energy. To break a bond into neutrals or an ion pair, an electron usually has to excite the molecule first, which can take several eV more than the energy given. Only the breaks that are listed were calculated, and another, such as one within a ligand or the loss of H2 or HX, may need less.", "breaks": [{"parts": [{"species": "IrOF2", "name": "difluorooxoiridium", "spins": {"IrOF2": "doublet", "IrOF2⁺": "singlet", "IrOF2⁻": "triplet"}, "in_ωB97M-V_eV": {"adiabatic ionisation energy": 10.53, "adiabatic electron affinity": 2.97}}, {"species": "O", "name": "oxygen atom", "spins": {"O": "triplet", "O⁺": "quartet", "O⁻": "doublet"}, "in_ωB97M-V_eV": {"adiabatic ionisation energy": 13.79, "adiabatic electron affinity": 1.47}}], "thresholds": [{"bond dissociation energy at 0 K": "IrO2F2 → IrOF2 + O", "eV": {"ωB97M-V": 2.89, "PBE0-D3(BJ)": 3.13, "r²SCAN-D4": 3.73, "B2GP-PLYP-D3(BJ)": 3.12, "CCSD(T)": 3.18}, "agreement": "They agree on its sign, and span 0.84 eV (29% of ωB97M-V's).", "of_which_eV": {"zero-point": -0.07, "spin–orbit": 0.1}}, {"dissociative ionisation": "e⁻ + IrO2F2 → IrOF2⁺ + O + 2 e⁻", "eV": {"ωB97M-V": 13.43, "PBE0-D3(BJ)": 13.63, "r²SCAN-D4": 14.04, "B2GP-PLYP-D3(BJ)": 13.4, "CCSD(T)": 13.55}, "agreement": "They agree on its sign, and span 0.64 eV (5% of ωB97M-V's).", "of_which_eV": {"zero-point": -0.05, "spin–orbit": 0.07}, "dissociation_energy_of_IrO2F2⁺_into_these_in_ωB97M-V_eV": 2.53}, {"dissociative ionisation": "e⁻ + IrO2F2 → IrOF2 + O⁺ + 2 e⁻", "eV": {"ωB97M-V": 16.68, "PBE0-D3(BJ)": 16.96, "r²SCAN-D4": 17.42, "B2GP-PLYP-D3(BJ)": 16.76, "CCSD(T)": 16.68}, "agreement": "They agree on its sign, and span 0.74 eV (4% of ωB97M-V's).", "of_which_eV": {"zero-point": -0.07, "spin–orbit": 0.1}, "dissociation_energy_of_IrO2F2⁺_into_these_in_ωB97M-V_eV": 5.78}, {"dissociative attachment": "e⁻ + IrO2F2 → IrOF2⁻ + O", "eV": {"ωB97M-V": -0.08, "PBE0-D3(BJ)": 0.27, "r²SCAN-D4": 0.93, "B2GP-PLYP-D3(BJ)": 0.3, "CCSD(T)": 0.24}, "agreement": "They disagree on its sign, and span 1.01 eV (1262% of ωB97M-V's).", "of_which_eV": {"zero-point": -0.1, "spin–orbit": 0.05}, "dissociation_energy_of_IrO2F2⁻_into_these_in_ωB97M-V_eV": 4.32}, {"dissociative attachment": "e⁻ + IrO2F2 → IrOF2 + O⁻", "eV": {"ωB97M-V": 1.42, "PBE0-D3(BJ)": 1.77, "r²SCAN-D4": 2.24, "B2GP-PLYP-D3(BJ)": 1.74, "CCSD(T)": 1.79}, "agreement": "They agree on its sign, and span 0.82 eV (58% of ωB97M-V's).", "of_which_eV": {"zero-point": -0.07, "spin–orbit": 0.1}, "dissociation_energy_of_IrO2F2⁻_into_these_in_ωB97M-V_eV": 5.83}, {"ion pair": "e⁻ + IrO2F2 → IrOF2⁺ + O⁻ + e⁻", "eV": {"ωB97M-V": 11.96, "PBE0-D3(BJ)": 12.26, "r²SCAN-D4": 12.55, "B2GP-PLYP-D3(BJ)": 12.02, "CCSD(T)": 12.16}, "agreement": "They agree on its sign, and span 0.59 eV (5% of ωB97M-V's).", "of_which_eV": {"zero-point": -0.05, "spin–orbit": 0.07}}]}, {"parts": [{"species": "IrO2F", "name": "fluorodioxoiridium", "spins": {"IrO2F": "singlet", "IrO2F⁺": "doublet", "IrO2F⁻": "doublet"}, "in_ωB97M-V_eV": {"adiabatic ionisation energy": 10.9, "adiabatic electron affinity": 2.77}}, {"species": "F", "name": "fluorine atom", "spins": {"F": "doublet", "F⁺": "triplet", "F⁻": "singlet"}, "in_ωB97M-V_eV": {"adiabatic ionisation energy": 17.43, "adiabatic electron affinity": 3.34}}], "thresholds": [{"bond dissociation energy at 0 K": "IrO2F2 → IrO2F + F", "eV": {"ωB97M-V": 2.12, "PBE0-D3(BJ)": 2.2, "r²SCAN-D4": 2.54, "B2GP-PLYP-D3(BJ)": 1.65, "CCSD(T)": 1.88}, "agreement": "They agree on its sign, and span 0.89 eV (42% of ωB97M-V's).", "of_which_eV": {"zero-point": -0.05, "spin–orbit": 0.11}}, {"dissociative ionisation": "e⁻ + IrO2F2 → IrO2F⁺ + F + 2 e⁻", "eV": {"ωB97M-V": 13.02, "PBE0-D3(BJ)": 12.99, "r²SCAN-D4": 13.07, "B2GP-PLYP-D3(BJ)": 13.02, "CCSD(T)": 12.88}, "agreement": "They agree on its sign, and span 0.19 eV (1% of ωB97M-V's).", "of_which_eV": {"zero-point": -0.05, "spin–orbit": 0.03}, "dissociation_energy_of_IrO2F2⁺_into_these_in_ωB97M-V_eV": 2.13}, {"dissociative ionisation": "e⁻ + IrO2F2 → IrO2F + F⁺ + 2 e⁻", "eV": {"ωB97M-V": 19.55, "PBE0-D3(BJ)": 19.63, "r²SCAN-D4": 20.06, "B2GP-PLYP-D3(BJ)": 19.02, "CCSD(T)": 19.2}, "agreement": "They agree on its sign, and span 1.04 eV (5% of ωB97M-V's).", "of_which_eV": {"zero-point": -0.05, "spin–orbit": 0.12}, "dissociation_energy_of_IrO2F2⁺_into_these_in_ωB97M-V_eV": 8.65}, {"dissociative attachment": "e⁻ + IrO2F2 → IrO2F⁻ + F", "eV": {"ωB97M-V": -0.65, "PBE0-D3(BJ)": -0.47, "r²SCAN-D4": 0.01, "B2GP-PLYP-D3(BJ)": -0.7, "CCSD(T)": -0.6}, "agreement": "They leave its sign open, as one is within 0.05 eV of zero, and span 0.71 eV (109% of ωB97M-V's).", "of_which_eV": {"zero-point": -0.07, "spin–orbit": 0.1}, "dissociation_energy_of_IrO2F2⁻_into_these_in_ωB97M-V_eV": 3.75}, {"dissociative attachment": "e⁻ + IrO2F2 → IrO2F + F⁻", "eV": {"ωB97M-V": -1.22, "PBE0-D3(BJ)": -1.02, "r²SCAN-D4": -0.75, "B2GP-PLYP-D3(BJ)": -1.71, "CCSD(T)": -1.47}, "agreement": "They agree on its sign, and span 0.96 eV (79% of ωB97M-V's).", "of_which_eV": {"zero-point": -0.05, "spin–orbit": 0.12}, "dissociation_energy_of_IrO2F2⁻_into_these_in_ωB97M-V_eV": 3.19}, {"ion pair": "e⁻ + IrO2F2 → IrO2F⁺ + F⁻ + e⁻", "eV": {"ωB97M-V": 9.69, "PBE0-D3(BJ)": 9.77, "r²SCAN-D4": 9.78, "B2GP-PLYP-D3(BJ)": 9.66, "CCSD(T)": 9.53}, "agreement": "They agree on its sign, and span 0.25 eV (3% of ωB97M-V's).", "of_which_eV": {"zero-point": -0.05, "spin–orbit": 0.03}}]}], "notes": ["In ωB97M-V the lowest dissociative ionisation here is e⁻ + IrO2F2 → IrO2F⁺ + F + 2 e⁻, at 13.02 eV. It's the lowest in the other methods too.", "In ωB97M-V the lowest dissociative attachment here is e⁻ + IrO2F2 → IrO2F + F⁻, at -1.22 eV. It's the lowest in the other methods too."]}, "structures": [{"species": "IrO2F2", "spin": "doublet", "⟨S²⟩_in_ωB97M-V": 0.79, "spins_relaxed": ["doublet", "quartet"], "starts_relaxed": {"by the learned potential": 22, "by DFT": 12}, "in_ωB97X-D3(BJ)": {"parts": [{"part": "Ir", "count": 1, "Hirshfeld_charge_e": 0.79, "Hirshfeld_spin": 0.35}, {"part": "O", "count": 1, "distances_Å": {"Ir–O": 1.696}, "Hirshfeld_charge_e": -0.19, "Hirshfeld_spin": 0.38}, {"part": "O", "count": 1, "distances_Å": {"Ir–O": 1.686}, "Hirshfeld_charge_e": -0.2, "Hirshfeld_spin": 0.3}, {"part": "F", "count": 2, "distances_Å": {"Ir–F": 1.872}, "Hirshfeld_charge_e": -0.2, "Hirshfeld_spin": -0.02}], "angles_degrees": {"F–Ir–F": [80], "F–Ir–O": [113, 116, 117], "O–Ir–O": [114]}, "zero_point_energy_eV": 0.26, "harmonic_wavenumbers_cm⁻¹": "49 82 178 267 339 647 694 886 1047", "atoms_Å": "Ir 0.000 0.000 0.000; O -0.061 1.364 -1.006; O -0.874 0.177 1.431; F 1.719 -0.724 0.156; F -0.234 -1.605 -0.935"}}, {"species": "IrO2F2⁺", "spin": "singlet", "spins_relaxed": ["singlet", "triplet"], "electronic_energies_of_other_low_spins_over_this_one_eV": {"triplet": {"ωB97M-V": 0.45, "PBE0-D3(BJ)": 0.32, "r²SCAN-D4": 0.29, "B2GP-PLYP-D3(BJ)": 1.32}}, "starts_relaxed": {"by the learned potential": 26, "by DFT": 17}, "in_ωB97X-D3(BJ)": {"parts": [{"part": "Ir", "count": 1, "Hirshfeld_charge_e": 1.11}, {"part": "O", "count": 2, "distances_Å": {"Ir–O": 1.647}, "Hirshfeld_charge_e": 0.0}, {"part": "F", "count": 2, "distances_Å": {"Ir–F": 1.824}, "Hirshfeld_charge_e": -0.06}], "angles_degrees": {"F–Ir–F": [82], "F–Ir–O": [111], "O–Ir–O": [123]}, "zero_point_energy_eV": 0.306, "harmonic_wavenumbers_cm⁻¹": "161 241 250 258 339 732 756 1071 1131", "atoms_Å": "Ir 0.000 0.000 0.000; O 0.026 1.276 -1.041; O -0.828 0.005 1.423; F 1.674 -0.689 0.224; F -0.262 -1.567 -0.897"}}, {"species": "IrO2F2⁻", "spin": "singlet", "spins_relaxed": ["singlet", "triplet", "quintet"], "electronic_energies_of_other_low_spins_over_this_one_eV": {"triplet": {"ωB97M-V": 0.38, "PBE0-D3(BJ)": 0.29, "r²SCAN-D4": 0.22, "B2GP-PLYP-D3(BJ)": 0.89}}, "starts_relaxed": {"by the learned potential": 66, "by DFT": 21}, "in_ωB97X-D3(BJ)": {"parts": [{"part": "Ir", "count": 1, "Hirshfeld_charge_e": 0.39}, {"part": "O", "count": 2, "distances_Å": {"Ir–O": 1.692}, "Hirshfeld_charge_e": -0.32}, {"part": "F", "count": 2, "distances_Å": {"Ir–F": 1.969}, "Hirshfeld_charge_e": -0.37}], "angles_degrees": {"F–Ir–F": [180], "F–Ir–O": [90], "O–Ir–O": [179]}, "zero_point_energy_eV": 0.262, "harmonic_wavenumbers_cm⁻¹": "90 176 216 249 344 531 543 1011 1063", "atoms_Å": "Ir 0.000 0.000 0.000; O 0.569 0.564 -1.490; O -0.584 -0.545 1.492; F 1.440 0.977 0.920; F -1.434 -0.985 -0.922"}}], "notes_on_the_results": {"doubts": ["ωB97M-V is 0.62 eV from CCSD(T) for the vertical ionisation energy (and over 0.35 eV for the adiabatic electron affinity and 1 threshold), so the main value is unsure.", "CCSD(T) is unsure, since its triples move it by 0.81 eV for e⁻ + IrO2F2 → IrOF2⁻ + O (and over 0.6 eV for the vertical ionisation energy and 2 more thresholds).", "The double hybrid lies 1.22 eV outside the other functionals' range for the anion's vertical detachment energy. Either side may be wrong, as where one determinant describes a species badly.", "In the reference determinant of B2GP-PLYP-D3(BJ), IrO2F2 is a mixture of spins (⟨S²⟩ is 0.92, against 0.75 for a pure doublet), which makes B2GP-PLYP-D3(BJ) less sure.", "In the reference determinant of CCSD(T), IrO2F⁺ is a mixture of spins (⟨S²⟩ is 0.96, against 0.75 for a pure doublet), which makes CCSD(T) and B2GP-PLYP-D3(BJ) less sure.", "In ωB97M-V, IrO2F2⁻ at the neutral's structure is a mixture of spins (⟨S²⟩ is 0.38, against 0.00 for a pure singlet), and no energy is corrected for that.", "In ωB97M-V, IrO2F2 at the anion's structure is a mixture of spins (⟨S²⟩ is 0.95, against 0.75 for a pure doublet), and no energy is corrected for that."]}, "run_times": ["search over shapes, conformers and spins, with the learned potential OrbMol-v2, 3 runs (4 to 5 atoms): 16 to 27 s each on 4 vCPUs (AMD EPYC).", "ωB97X-D3(BJ) relaxations of a neutral species, with its vibrations, and its single points in four functionals and with spin–orbit coupling, and its ions at that structure, its Hartree–Fock orbitals and its dipole in small fields, in PySCF, 5 runs (1 to 5 atoms): 14 to 1,101 s each on 4 vCPUs (AMD EPYC, Intel Xeon).", "CCSD(T) in a quadruple-zeta basis, in PySCF, 18 runs (4 to 5 atoms): 120 to 1,935 s each on 16 vCPUs (AMD EPYC, Intel Xeon).", "search over the ions' shapes, conformers and spins, with the learned potential OrbMol-v2, 3 runs (4 to 5 atoms): 33 to 54 s each on 4 vCPUs (AMD EPYC).", "ωB97X-D3(BJ) relaxations of a cation, with its vibrations, and its single points in four functionals and with spin–orbit coupling, in PySCF, 5 runs (1 to 5 atoms): 7 to 1,544 s each on 4 vCPUs (AMD EPYC).", "ωB97X-D3(BJ) relaxations of an anion, with its vibrations, and its single points in four functionals and with spin–orbit coupling, in PySCF, 5 runs (1 to 5 atoms): 10 to 2,195 s each on 4 vCPUs (AMD EPYC).", "CCSD(T) in a quadruple-zeta basis, in PySCF, 6 runs (1 atoms): 5 to 10 s each on 4 vCPUs (AMD EPYC).", "a repeat of two charges' ωB97M-V single points, for the orbital between them, in PySCF (5 atoms): 105 s on 4 vCPUs (AMD EPYC)."]}